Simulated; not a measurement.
{"title": "Diffusion of Rh through HfN, by N vacancies", "series": ["Guests in HfN, on the N site", "Rh in conducting nitrides, on a non-metal's site"], "method": "Plane-wave PAW DFT in our DFT code, in a neutral periodic cell of the ideal crystal, of fixed size, at 0 K, with no zero-point energy or spin–orbit coupling. The learned potential PET-OMat-S 1.0 proposed starting structures, and gives none of the values. r²SCAN relaxed them with quicker settings: a 2×2×2 k-mesh, a smearing of 0.2 eV, coarser grids, larger cores for a host's late metals, and plane waves that fade out around 390 eV. r²SCAN's energies are single points at those structures, on a 6×6×6 mesh (interpolated from a coarser one) with that cutoff at 510 eV and a search for lower electronic and magnetic states, and are extrapolated from a smearing of 0.1 eV to none. PBEsol, RPBE and optB86b-vdW gave single points on the coarse mesh, with spin only where r²SCAN has moments and with those structures stretched to each one's own lattice, and take r²SCAN's correction for the mesh.", "search": "The potential found 5 forms and tried 54 paths between them. r²SCAN then made 7 relaxations, screened the saddles that could matter by single points, and made 6 climbing-image elastic bands, from bent starts. No saddle's vibrations were calculated. The search allows one vacancy, within 5.8 Å of the guest, and at most one host atom on a wrong site, so it leaves out clusters of vacancies. This is diffusion through the perfect lattice, while in a real film grain boundaries are often much faster.", "definitions": "The migration barrier is the highest saddle of the lowest path found on which the guest can travel without end, over the defect's lowest form. The pair has to travel as a whole, so the vacancy must also get round the guest, or leave it and come back. A binding energy is positive where the two attract. The activation energies are the highest saddle over the lone guest on its site, with and without the cost of making the vacancy, and hold at low temperature while few guests are paired. But where a vacancy costs less than the binding energy, most guests on these sites are paired in equilibrium, so the one with equilibrium vacancies counts from the pair, and equals the migration barrier. Clusters aren't allowed for. A guest that prefers another sort of site has to pay that difference too. A removed host atom goes to a reservoir at either of two limits. Each is where the host meets that pure element (hexagonal close-packed Hf; N₂ gas) or, if that comes first, where the other element's vacancies cost nothing. Each method has its own limits, which are named as in r²SCAN. These are outer bounds, which ignore antisites, the host's other compounds and any that the guest would form. A relaxation volume is by how much the defect would swell a free crystal, and directions are on the conventional cell's three axes.", "known_errors": "Against measurements, the main method's activation energies with equilibrium vacancies, taken at a pure element's chemical potential or midway between the two and not at these records' narrower limits, were 51% off on average (2.25 eV, and at worst 101% too high, for Mo in MoSi₂) for 10 cases in TiC, ZrC, NbC, NiAl, MoSi₂, TiSi₂, CoSi₂ and TiN, and 9 were too high. That misses our mark for the values. The other functionals erred alike. The cell's size and the search's limits explain a part. The rest, which wasn't tested, is probably that real samples are off stoichiometry, and diffuse by clusters of defects or along boundaries. So diffusion in a real film may be many decades faster. The barrier wasn't checked apart from the other terms. In tests, a final mesh 1.6 times as dense moved 9 barriers by 0.01 eV on average (0.4% of their size, and 0.03 eV at most), and 21 vacancies' formation energies by 0.03 eV on average (1.4% of their size, and 0.13 eV at most). Cells of twice the size moved 14 barriers by 0.09 eV on average (3.0% of their size, and 0.39 eV at most), and 12 vacancies' formation energies by 0.07 eV on average (2.3% of their size, and 0.29 eV at most). VASP in our DFT code's place moved 7 barriers by 0.01 eV on average (0.3% of their size, and 0.02 eV at most), and 4 vacancies' formation energies by 0.01 eV on average (0.3% of their size, and 0.02 eV at most). The search can miss a lower path or form. Of 53 routes that a test searched again, twice as hard and with other potentials, 4 ended with a saddle or a resting form over 0.1 eV lower, and 2 with one that much higher, by up to 23% of the barrier. Binding energies are less sure in proportion. The denser mesh moved 7 of them by 0.03 eV on average (9% of their size, and 0.06 eV at most), and the larger cells moved 10 by 0.04 eV (10%, and 0.14 eV at most).", "host": {"name": "HfN", "structure": "rock salt", "space_group": "Fm-3m (225)", "r²SCAN lattice constants, Å": [4.526, 4.526, 4.526], "r²SCAN bulk modulus, GPa": 282, "supercell": "128 sites, at least 12.8 Å from their images", "formation energy, eV per atom": {"r²SCAN": -1.88, "PBEsol": -1.88, "RPBE": -1.46, "optB86b-vdW": -1.88}, "r²SCAN mean Bader charges, e": {"Hf": 2.02, "N": -2.02}, "r²SCAN chemical potentials, in eV from the pure elements'": {"Hf-rich (where N vacancies cost nothing)": {"Hf": -0.43, "N": -3.33}, "N-rich (where Hf vacancies cost nothing)": {"Hf": -1.31, "N": -2.44}}}, "values": {"migration barrier, eV": {"r²SCAN": 3.26, "PBEsol": 3.35, "RPBE": 2.98, "optB86b-vdW": 3.32}, "vacancy's formation energy, eV": {"against pure N": {"r²SCAN": 3.33, "PBEsol": 3.4, "RPBE": 2.54, "optB86b-vdW": 3.44}, "Hf-rich (where N vacancies cost nothing)": {"r²SCAN": 0.0, "PBEsol": 0.0, "RPBE": 0.0, "optB86b-vdW": 0.0}, "N-rich (where Hf vacancies cost nothing)": {"r²SCAN": 0.89, "PBEsol": 1.9, "RPBE": 0.77, "optB86b-vdW": 1.66}}, "activation energy with equilibrium vacancies, eV": {"Hf-rich (where N vacancies cost nothing)": {"r²SCAN": 3.26, "PBEsol": 3.35, "RPBE": 2.98, "optB86b-vdW": 3.32}, "N-rich (where Hf vacancies cost nothing)": {"r²SCAN": 4.13, "PBEsol": 5.2, "RPBE": 3.73, "optB86b-vdW": 4.94}}, "binding energy of the lowest pair, eV": {"r²SCAN": 0.01, "PBEsol": 0.05, "RPBE": 0.02, "optB86b-vdW": 0.03}, "activation energy at a fixed concentration of vacancies, eV": {"r²SCAN": 3.25, "PBEsol": 3.3, "RPBE": 2.96, "optB86b-vdW": 3.29}, "r²SCAN binding energy of a pair 5.54 Å apart, eV": 0.01, "the path's highest hop that moves the guest": {"in which": "the guest moves 2.98 Å", "its top over the lowest pair, eV": {"r²SCAN": 2.48, "PBEsol": 2.53, "RPBE": 2.38, "optB86b-vdW": 2.54}}, "directions": "That barrier is for travel in all three dimensions.", "agreement": "r²SCAN, PBEsol, RPBE and optB86b-vdW put the migration barrier from 2.98 to 3.35 eV, a spread of 11% of r²SCAN's value."}, "rates": {"about": "Each is log₁₀ of a rate in s⁻¹, as ν exp(−E/kT) with that functional's energy. ν is 17 THz, the frequency in a sine-shaped well of the limiting hop's r²SCAN height, length and mass. That leaves out the entropy and the number of equivalent hops, which can add two or more decades, and an error of 0.1 eV is 0.75 decades at 400 °C.", "one pair's passages over the highest saddle": {"100 °C": {"r²SCAN": -30.8, "PBEsol": -32.0, "RPBE": -27.0, "optB86b-vdW": -31.6}, "400 °C": {"r²SCAN": -11.2, "PBEsol": -11.8, "RPBE": -9.1, "optB86b-vdW": -11.6}, "800 °C": {"r²SCAN": -2.1, "PBEsol": -2.5, "RPBE": -0.8, "optB86b-vdW": -2.3}}}, "the lowest form, in r²SCAN": {"form": "The guest is on a site of N, 0.01 Å from its centre. Empty site: N (5.5 Å from the guest).", "guest's nearest atoms' distances, Å": {"Hf": [2.44, 2.44, 2.44, 2.44, 2.44, 2.45]}, "guest's Bader charge, e": -1.92, "guest's Bader volume, Å³": 19.5, "guest's moment, μB": 0.0, "relaxation volume, Å³": 14.9, "atoms around the guest (x y z from it, Å)": "Hf -2.44 0.01 0.00; Hf 0.01 -2.44 0.00; Hf 0.01 0.01 -2.44; Hf 0.02 2.44 0.02; Hf 2.44 0.02 0.02; Hf 0.03 0.03 2.45; N -2.29 -2.29 0.00; N -2.29 0.01 2.30; N 0.01 -2.29 2.30; N 0.00 -2.29 -2.29; N -2.29 0.00 -2.30; N -0.01 2.31 2.28; N 2.31 -0.01 2.28; N 0.00 2.31 -2.29; N 2.31 0.00 -2.29; N -2.29 2.31 0.01; N 2.31 -2.29 0.01; N 2.30 2.30 -0.01"}, "the highest saddle, in r²SCAN": {"on a hop in which": "an atom of N moves 1.94 Å", "that atom's nearest atoms' distances, Å": {"Hf": [1.98, 2.03, 2.06], "Rh": [2.07], "N": [2.55]}, "guest's nearest atoms' distances, Å": {"N": [2.07], "Hf": [2.41, 2.42, 2.44, 2.45, 2.51, 2.51]}, "guest's Bader charge, e": -1.63, "guest's Bader volume, Å³": 18.4, "guest's moment, μB": 0.0, "relaxation volume, Å³": 21.5, "atoms around the guest (x y z from it, Å)": "N 1.34 1.43 0.68; Hf -0.03 -0.08 -2.41; Hf -2.42 -0.06 0.00; Hf 0.05 -0.02 2.44; Hf -0.02 -2.45 0.00; Hf 2.51 -0.13 0.01; Hf -0.17 2.51 -0.05; N -0.04 2.26 -2.29; N 2.27 -0.06 -2.28; N -2.32 -0.07 2.29; N -2.33 -0.05 -2.30; N -0.01 -2.33 2.31; N -2.38 2.26 -0.03; N -0.01 -2.36 -2.30; N 2.30 -2.37 0.00; N -2.32 -2.36 0.01; N 2.37 -0.15 2.39"}, "path": {"about": "Energies here are r²SCAN's with the quicker settings, over form A, which is the lowest with the final ones. These hops can be repeated without end, and each round advances the guest by 1.6 Å along [1 1 0] on average.", "forms": {"A": {"energy, eV": 0.0, "form": "The guest is on a site of N, 0.01 Å from its centre. Empty site: N (5.5 Å from the guest)."}, "B": {"energy, eV": -0.02, "form": "The guest is on a site of N, 0.11 Å from its centre. Empty site: N (3.1 Å from the guest)."}, "C": {"energy, eV": 2.9, "form": "The guest is on a site of N, 0.06 Å from its centre. Empty or shared sites: N (3.2 Å from the guest), N (3.2 Å from the guest). An atom of N (2.0 Å from the guest) lies off the sites, 1.99 Å from an atom of Hf."}}, "hops": [{"from": "B", "to": "C", "in which": "an atom of N moves 1.94 Å", "top, eV": 3.2}, {"from": "C", "to": "B", "in which": "an atom of N moves 1.94 Å", "top, eV": 3.2}, {"from": "B", "to": "B", "in which": "the guest moves 2.98 Å", "top, eV": 2.45}]}, "run_times": ["r²SCAN relaxation of the perfect supercell, in our DFT code (128 atoms): 129 s on 16 vCPUs (AMD EPYC).", "r²SCAN single points at the full cutoff, on the fine mesh with a search for lower electronic states, and on the coarse mesh, in our DFT code, 9 runs (127 to 128 atoms): 48 to 59 s each on one H100.", "single points in PBEsol, RPBE, optB86b-vdW, in our DFT code, 2 runs (127 to 128 atoms): 206 to 237 s each on 8 vCPUs (AMD EPYC).", "relaxations of a reference crystal or molecule in each functional, in our DFT code, 8 runs (1 to 2 atoms): 7 to 22 s each on 8 vCPUs (AMD EPYC).", "a search for forms and paths with the learned potential PET-OMat-S 1.0, which only proposes structures (127 atoms): 898 s on 8 vCPUs (AMD EPYC).", "a stretch of the search for the lowest path, which is many r²SCAN relaxations and elastic bands, in our DFT code (127 atoms): 144 s on one H100.", "single points in PBEsol, RPBE, optB86b-vdW, in our DFT code, 2 runs (127 to 128 atoms): 13 to 40 s each on one H100.", "a search for single sites' forms with the learned potential PET-OMat-S 1.0, which only proposes structures, 2 runs (127 to 128 atoms): 66 to 258 s each on 4 vCPUs (AMD EPYC, Intel Xeon).", "r²SCAN relaxations of one site, in our DFT code, 2 runs (127 to 128 atoms): 124 to 371 s each on 8 vCPUs (AMD EPYC, AMD EPYC 9755)."]}